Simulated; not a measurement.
{"formula": "Mg3RuRh2Sn3", "space_group": "P-62m", "property": "optical response and colour of a metal", "method": {"name": "r²SCAN", "program": "dft", "known_error": "In our tests on 21 metals, its reflectance near 633 nm missed the measured one by 4 percentage points in the median, but by 19 to 28 in copper, TiN and AuAl₂, and in an earlier test by 38 in VN."}, "notes": ["The spectrum is that of independent particles, without local fields or spin–orbit coupling. The free electrons' damping isn't calculated, but taken as 0.1 eV. The transitions between bands are smeared by 0.1 eV, and their lifetimes, which would smooth peaks and dips, are left out.", "A reflectance is a flat surface's at normal incidence, and the colour is that of its mirror reflection in daylight. They and ε are means over polarisations. The film is free-standing and has that mean ε, and the sunlight is AM1.5G. The sphere is far smaller than the wavelength, and a value for a range is a mean over photon energy. The dip is the lowest clear local minimum from 390 to 750 nm, and its place is only rough.", "The lowest plasmon is taken as the first energy at which ε₁ rises through zero with an ε₂ under 2, or under 5 if that zero is sharp. The strongest peak of energy loss can lie far higher. Over 8 eV ε₁ often grazes zero, so the plasmon can be many eV wide, and another zero could have counted. Its energy hasn't been tested against measurement."], "values": {"unscreened_plasma_energy_of_free_electrons_eV": 4.03, "least_unscreened_plasma_energy_over_polarisations_eV": 3.73, "polarisation_of_plasmon_and_onset": "across c", "lowest_plasmon_eV": 16.46, "interband_onset_eV": null, "reflectance_percent": {"450 nm": 36, "550 nm": 54, "633 nm": 54, "650 nm": 54}, "permittivity_at_633_nm": {"ε1": -0.86, "ε2": 15}, "dip_in_reflectance": {"wavelength_nm": 440, "reflectance_percent": 35}, "interband_ε2": {"0.5 eV": 63, "0.75 eV": 43, "1 eV": 30, "1.25 eV": 20, "1.5 eV": 17, "2 eV": 15, "3 eV": 9.5, "5 eV": 8.3}, "plasmonic_quality_−ε1/ε2_at_633_nm": 0.06, "colour_CIELAB": {"L*": 78, "a*": -4, "b*": 16, "C*": 17}, "sunlight_absorbed_by_an_opaque_piece_percent": 43, "daylight_through_a_10_nm_film_percent": 32, "width_of_hyperbolic_range_eV": 0.0, "absorption_of_a_small_sphere_in_water_um2_per_um3": {"400 to 700 nm": 21, "700 to 1350 nm": 5.9}, "mean_interband_ε2_from_800_to_2500_nm": 31}, "structure": {"cell": {"a": 7.539, "c": 3.271}, "sites": [["Mg", "3f", 0.3845, 0, 0], ["Ru", "1a", 0, 0, 0], ["Rh", "2d", "1/3", "2/3", 0.5], ["Sn", "3g", 0.7142, 0, 0.5]], "relaxed_in": "r²SCAN", "starting_structure": "a calculated one from the Alexandria database"}, "ground_state": {"method": "r²SCAN", "program": "dft", "energy_above_hull_meV_per_atom": 52, "magnetic_order": "none"}, "notes_on_the_results": {"notes": ["The free electrons' plasma energy is 4.03 eV (4.2 across c and 3.7 along c). The plasmon is given for light polarised across c, where the crystal conducts best. That polarisation's ε₁ first rises through zero at 2.66 eV, but with an ε₂ of 7.4 that is too damped to count as a plasmon. The lowest zero that is sharp, or has little loss, is the plasmon at 16.46 eV.", "Up to 8 eV, the mean ε₂ of the transitions between bands has a local peak of 13 at 3.7 eV. For light polarised across c, the ε₂ of the transitions between bands is already over 1 at 0.3 eV, the lowest energy that is looked at, so no onset is given. A clear window, in which it stays under 1 just above the plasmon, is looked for only where the plasmon lies under 5 eV.", "At 633 nm, by axis, ε is −6.1 + 14i across c and 9.7 + 18i along c. Depending on the polarisation, it reflects 58% across c and 47% along c, a contrast of 12 points by the unrounded values.", "Between 0.5 and 5 eV, a small sphere of it in water absorbs with its most prominent peak at 2.56 eV, where its cross-section for each volume is 29 μm² per μm³ and ε is −1.2 + 7.8i for the polarisation that absorbs most. By 5 eV that cross-section has risen further, to 59. The sphere's plasmon needs ε₁ near −3.5 and a small ε₂.", "From 1.04 eV to 2.25 eV, ε₁ is negative for one polarisation and positive for another, and that is the widest of several such stretches. But to count as hyperbolic it has to be larger in size than ε₂ in both, and no such range is 0.05 eV wide. Within that stretch it comes nearest at 1.28 eV, where ε is −20 + 23i across c and 10 + 14i along c."]}, "run_times": {"this_property": ["r²SCAN single point with independent-particle optics (9 atoms, 468 k-points, 126 bands, k·p interpolation between the k-points): 95 s on 4 vCPUs (AMD EPYC)."]}}